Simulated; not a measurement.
{"formula": "PuMnBe2H8", "space_group": "P-31m", "property": "orbital make-up of the electronic states", "method": {"name": "r²SCAN, with Löwdin's projections of the states", "program": "our DFT code", "known_error": "In our tests on 61 crystals, our DFT code and VASP agreed within 0.05 eV on a centre and 1 point on a share nine times in ten, but another choice of orbitals often changes a share by 10 to 60% of itself, and typically moves a centre by 0.1 eV, or by 0.3 for an early metal's d and 0.7 for a metal's p."}, "notes": ["Our DFT code projects the states on free atoms' orbitals, made orthogonal by Löwdin's method, and our own script averages over energy, so counts and shares are approximate.", "A shell's centre is the mean energy of the middle 80% of its filled states, over all its element's atoms, and its marks are the means around their 10% and 90% points. Its count includes its share of the bonds, so a formally empty shell has one too.", "Energies are from the valence-band top, and states are counted down to −12 eV, or −17 for Pu 6d. A shell may have gaps between its marks, so its centre is a mean and needn't be a level. Weight in a distant band can pull a mark far out, and the centre too.", "In reality the 5f states of Pu are much changed by spin–orbit coupling and by correlation, which are left out, so their figures are only a rough guide.", "The shares of the highest filled and the lowest empty state are means over any states that are degenerate with them. Those within 0.3 eV can differ, since a flatter band nearby can outweigh that state.", "The rest of the states lies in shells that aren't named, such as most elements' outer s, or in no orbital, as between the atoms. Most metals' empty p shells aren't projected on, so their neighbours' counts and shares take in part of that weight.", "The d shell of Pu is wide enough to take in part of the neighbours' states, so its weight in the filled states can be too high.", "The remaining notes are on the crystal's structure and ground state.", "A partly filled 5f shell has several states in r²SCAN, and a calculation can end in one that is up to 0.1 eV per atom above the lowest, with another gap and another ranking of the magnetic orders.", "r²SCAN puts the filled 5f levels of plutonium too high and the empty ones too low, so the real gap may be much wider than r²SCAN's.", "r²SCAN can choose the wrong magnetic order, or give one to a crystal that really has none."], "caution": "The crystal's structure or ground state is in some doubt; see the notes after the results.", "values": {"filled_shells": {"Pu 6d": {"electrons_per_atom": 1.9, "centre_eV": -4.26, "lower_mark_eV": -7.6, "upper_mark_eV": -2.0}, "Pu 5f": {"electrons_per_atom": 5.3, "centre_eV": -1.17, "lower_mark_eV": -2.3, "upper_mark_eV": -0.3}, "Mn 3d": {"electrons_per_atom": 6.3, "centre_eV": -2.1, "lower_mark_eV": -6.1, "upper_mark_eV": -1.2}, "H 1s": {"electrons_per_atom": 1.0, "centre_eV": -5.43, "lower_mark_eV": -9.0, "upper_mark_eV": -2.9}}, "shares_within_0.3_eV_of_the_valence_band_top_percent": {"Pu 5f": 83, "Mn 3d": 7, "H 1s": 5, "Pu 6d": 3, "the rest": 3}, "shares_within_0.3_eV_of_the_conduction_band_bottom_percent": {"Pu 5f": 89, "Pu 6d": 3, "Mn 3d": 3, "H 1s": 2, "the rest": 2}, "shares_of_the_highest_filled_state_percent": {"Pu 5f": 76, "Mn 3d": 13, "H 1s": 9, "the rest": 1}, "shares_of_the_lowest_empty_state_percent": {"Pu 5f": 91, "H 1s": 2, "Pu 6d": 2, "the rest": 4}}, "structure": {"cell": {"a": 4.044, "c": 6.232}, "sites": [["Pu", "1a", 0, 0, 0], ["Mn", "1b", 0, 0, 0.5], ["Be", "2d", "1/3", "2/3", 0.5], ["H", "2c", "1/3", "2/3", 0], ["H", "6k", 0.315, 0, 0.3433]], "relaxed_in": "r²SCAN", "starting_structure": "a calculated one from the Alexandria database"}, "ground_state": {"method": "r²SCAN", "program": "our DFT code", "energy_above_hull_meV_per_atom": 23, "magnetic_order": "antiferromagnetic"}, "notes_on_the_results": {"notes": ["The remaining notes are on the crystal's structure and ground state.", "The crystal's relaxation moved far from the starting structure.", "The crystal's relaxation began in space group P-3 with 12 atoms in the primitive cell, and ended within 0.03 Å of the higher symmetry of space group P-31m.", "The ground state's moments on plutonium are the spins alone, without the orbital moments that spin–orbit coupling brings. The real moments on plutonium, and their order, may be quite different, or they may vanish."]}, "run_times": {"this_property": ["Our DFT code, r²SCAN single point with density of states (24 atoms, 140 k-points, 1,008-point k-mesh for the density of states, spin-polarised): 2.3 min on 16 vCPUs (Intel Xeon)."]}}